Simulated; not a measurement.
{"formula": "Ga8SbAs7", "space_group": "F-43m", "property": "effective masses", "method": {"name": "r²SCAN without spin–orbit coupling or phonons, as the bare bands' conductivity masses, averaged over each edge's carriers at 300 K", "program": "The DFT code and BoltzTraP2 26.3.1", "known_error": "In our tests against HSE06 with spin–orbit coupling, r²SCAN's mean masses were 8% off for the electrons of 12 semiconductors and 13% off for the holes of nine, which were mostly too light."}, "notes": ["The distance to the next band is the least at one k-point, among the states within 0.1 eV of the edge.", "A density-of-states mass gives the effective density of states at 300 K, and can lie under the conductivity mass where a band isn't parabolic.", "Spin–orbit coupling on its heavy atoms can change the masses markedly.", "Spin–orbit coupling splits a degenerate valence top, and in our tests on nine cubic crystals made the holes' density-of-states mass 1.8 times lighter.", "The calculated cell is nearly 8 copies of a smaller one. That folds the bands, so the next band can be the same one, brought from another wavevector.", "The remaining notes are on the crystal's structure and ground state.", "With spin–orbit coupling a gap in r²SCAN is usually too narrow, so it needn't be nearer the real one than the gap without."], "caution": "The crystal's structure or ground state is in some doubt; see the notes after the results.", "values": {"electron_mass_mₑ": 0.052, "electron_density_of_states_mass_mₑ": 0.046, "effective_density_of_conduction_states_at_300_K_per_cm3": 2.5e+17, "distance_to_the_next_conduction_band_eV": 0.43, "hole_mass_mₑ": 0.35, "hole_density_of_states_mass_mₑ": 1.1, "effective_density_of_valence_states_at_300_K_per_cm3": 3e+19, "distance_to_the_next_valence_band_eV": 0.0}, "structure": {"cell": {"a": 11.455}, "sites": [["Ga", "16e", 0.1295, 0.1295, 0.1295], ["Ga", "16e", 0.6247, 0.6247, 0.6247], ["Sb", "4a", 0, 0, 0], ["As", "4b", 0.5, 0.5, 0.5], ["As", "24g", 0.0001, 0.25, 0.25]], "relaxed_in": "r²SCAN", "starting_structure": "an ordered model of a disordered alloy, made by putting other elements into a structure from the Materials Project or the Crystallography Open Database and relaxing it with the learned potential PET-OMat"}, "ground_state": {"method": "r²SCAN", "program": "dft", "energy_above_hull_meV_per_atom": 18, "magnetic_order": "none"}, "notes_on_the_results": {"notes": ["Three bands meet at the valence top.", "The remaining notes are on the crystal's structure and ground state.", "Without spin–orbit coupling, a narrow gap in r²SCAN of a compound of Sb, Te, Hg or Tl can be too wide as well as too narrow."]}, "run_times": {"this_property": ["r²SCAN single point with band energies (16 atoms, 4×4×4 k-mesh, bands at 10 k-points): 14 s on 4 vCPUs (AMD EPYC).", "r²SCAN single point with band energies, 5 runs (16 atoms, 4×4×4 k-mesh): from 16 s (bands at 49 k-points) to 51 s (bands at 320 k-points) on 16 vCPUs (AMD EPYC), summing to 2.9 min.", "BoltzTraP2, band interpolation and Boltzmann transport (16 atoms, 7 bands, 316 irreducible k-points): 5 s on 4 vCPUs (Intel Xeon).", "Together these used 48 vCPU-minutes."]}}